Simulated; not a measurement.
{"formula": "ScTi3S6", "space_group": "P-1", "property": "electric field gradients and quadrupole couplings", "method": {"name": "r²SCAN", "program": "dft", "known_error": "In our tests on 74 crystals, none a known magnet or with a U, 83 quadrupole couplings lay typically 10% from the measured ones, but small ones can be far off, and in four salts with nearly degenerate d orbitals Fe's Mössbauer splittings were mostly 1.6 to 3 times too large."}, "notes": ["The gradients are for atoms at rest. Vzz is the tensor's principal value of largest size. A coupling is the size of eQVzz/h, for the isotope's tabulated quadrupole moment Q (Stone, IAEA, INDC(NDS)-0833, 2021). A site's number counts its element's sites in the structure's order.", "The gradients are those of the magnetic state, whose order, uneven filling of the orbitals or slight distortion can give a site a gradient or an asymmetry that the structure's symmetry forbids. Where it makes a site's atoms differ, the largest is given. An NQR line leaves out the hyperfine field of that order, which would split it."], "caution": "Some of these results are doubtful; see the notes after them.", "structure": {"cell": {"a": 5.995, "b": 6.013, "c": 7.017, "alpha": 65.45, "beta": 65.17, "gamma": 60.19}, "sites": [["Sc", "1a", 0, 0, 0], ["Ti", "1h", 0.5, 0.5, 0.5], ["Ti", "2i", 0.1605, 0.1911, 0.4892], ["S", "2i", 0.0909, 0.4174, 0.742], ["S", "2i", 0.2401, 0.9074, 0.2702], ["S", "2i", 0.4183, 0.762, 0.732]], "relaxed_in": "r²SCAN", "starting_structure": "a calculated one from the Open Quantum Materials Database"}, "values": {"sites": {"Sc": {"Vzz_1e21_V_per_m2": -2.96, "asymmetry": 0.15, "Vzz_axis": "at 48° to its shortest bond (to S)", "isotope": "45Sc", "quadrupole_coupling_size_MHz": 15.8, "highest_NQR_line_MHz": 3.37}, "Ti1": {"Vzz_1e21_V_per_m2": 2.15, "asymmetry": 0.94, "isotope": "49Ti", "quadrupole_coupling_size_MHz": 12.9, "highest_NQR_line_MHz": 2.5}, "Ti2": {"Vzz_1e21_V_per_m2": -3.08, "asymmetry": 0.17, "isotope": "49Ti", "quadrupole_coupling_size_MHz": 18.4, "highest_NQR_line_MHz": 3.93}, "S1": {"Vzz_1e21_V_per_m2": 1.37, "asymmetry": 0.75, "isotope": "33S", "quadrupole_coupling_size_MHz": 2.29, "highest_NQR_line_MHz": 1.25}, "S2": {"Vzz_1e21_V_per_m2": 1.2, "asymmetry": 0.56, "isotope": "33S", "quadrupole_coupling_size_MHz": 2.02, "highest_NQR_line_MHz": 1.06}, "S3": {"Vzz_1e21_V_per_m2": -1.44, "asymmetry": 0.96, "isotope": "33S", "quadrupole_coupling_size_MHz": 2.42, "highest_NQR_line_MHz": 1.38}}}, "ground_state": {"method": "r²SCAN", "program": "dft", "energy_above_hull_meV_per_atom": 29, "magnetic_order": "antiferromagnetic"}, "notes_on_the_results": {"notes": ["At Ti1, Ti2, S1, S2 and S3, a coarser mesh of k-points may change the gradient by up to a quarter, or by 0.04 × 10²¹ V/m² where it is small.", "Where the asymmetry is near 1, Vzz's sign and axis say little.", "The remaining notes are on the crystal's structure and ground state.", "The crystal's relaxation began in space group R-3 with 10 atoms in the primitive cell, and didn't keep that symmetry.", "DFT often gives a metal weak moments that the real one lacks, so this one's may not be real.", "Against the structure on which the magnetic orders were first compared, the lowest one's relaxation shifts atoms by up to 0.11 Å.", "The ground state's bands, in r²SCAN, touch or overlap only slightly, and that functional can close a real gap."]}, "run_times": {"this_property": ["r²SCAN single point with electric field gradients, 2 runs (20 atoms, spin-polarised): 1.8 min (240 k-points) and 4.1 min (486 k-points) on 16 vCPUs (AMD EPYC)."]}}